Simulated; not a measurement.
{"formula": "BAs", "space_group": "F-43m", "property": "the optical frequencies, with the atoms that move in each", "method": {"name": "lattice dynamics at Γ, starting from the crystal as relaxed in vdW-DF3-opt2", "program": "VASP 6.6.1", "run_in": "vdW-DF3-opt2", "as_run": ["VASP calculated the vibrations at Γ from displacements in vdW-DF3-opt2, for the relaxed crystal."], "in_general": "The harmonic frequencies at the zone centre of the primitive cell are calculated in the ground state's own method and magnetic order, for a metal or an insulator. They leave out the longitudinal shift, anharmonicity and the rest of the zone, so they can't show that a crystal is stable. Against 15 or more crystals' measurements, r²SCAN's and HSE06's highest frequency was typically 2 or 3% off, more if soft. Our DFT code gives the force constants, or VASP the forces on displaced atoms, from which our own scripts take them. The scripts impose the crystal's symmetry and the acoustic sum rule, and find the modes."}, "notes": ["VASP calculated the vibrations at Γ from displacements in vdW-DF3-opt2, for the relaxed crystal."], "structure": {"cell": {"a": 4.79}, "sites": [["B", "4a", 0, 0, 0], ["As", "4c", 0.25, 0.25, 0.25]], "relaxed_in": "vdW-DF3-opt2", "starting_structure": "a measured one from the Crystallography Open Database"}, "values": {"lowest_optical_vibration_at_Γ_in_cm⁻¹": 681, "highest_vibration_at_Γ_without_the_longitudinal_shift_in_cm⁻¹": 681}, "notes_on_the_results": {"notes": ["Optical vibrations at Γ in cm⁻¹: 681 (×3). Its kinetic energy is 87% B and 13% As. In a polar crystal these are the transverse frequencies.", "Each element's frequency in cm⁻¹, if one of its atoms moved in every primitive cell, all in step, with the other atoms held, as a root mean square over sites and directions: B 637 and As 242. That leaves out the forces between an atom and its own copies, the nearest 3.4 Å away, so an atom that moved alone could be far faster. The root mean square of all the frequencies at Γ, with the three acoustic ones as zero, is 482 cm⁻¹."]}, "run_times": {"this_calculation": ["VASP, vdW-DF3-opt2 forces in one displaced cell for Γ phonons, 2 runs (2 atoms, 7×7×7 k-mesh): 14 to 19 s each on 16 vCPUs (Intel Xeon)."]}}